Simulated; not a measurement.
{"material": "HfO2 with Se on 1.56% of the anion sites, stress-free", "series": ["Fluorite oxides with 1 Se on anion sites, in a cell of 32 formula units, stress-free: the host changes", "HfO2 with n Se on anion sites, in a cell of 32 formula units, stress-free: the number n changes"], "method": "Plane-wave PAW DFT in our DFT code, with static nuclei, in a neutral periodic cell of 32 formula units, Hf32O63Se. Structures were searched with the learned potential PET-MAD, which also proposed the steps, and relaxed on r²SCAN+rVV10's forces at the k-point (¼, ¼, ¼). Values in r²SCAN, PBEsol and LDA are each relaxed again in that functional, on its own lattice, and HSE06's are single points on the r²SCAN+rVV10 structures. Energies, gaps and charges are taken on four k-points that include Γ, after a search for lower electronic states, which also tries spin in the main method, and in the others if the gap is narrow. A gap is between the last filled and the first empty level there, a defect's included. The smooth cutoff is centred at 570 eV, or 510 eV in HSE06. The cell's edges are free and its angles held, but for the monoclinic phase's own. The polar phase's long axis is a, its polar and spacer layers alternate along b, and its polar axis is c. Space groups are those of the pure oxides. Each phase was tested for a plateau by relaxing its atoms further, towards 0.001 eV/Å, and then its cell if they moved, and any fall of over 0.5 meV per formula unit was kept. Coordinations are Hoppe's effective ones, with their weighted bond lengths. PET-MAD tried each compensating vacancy or guest anion on each site in turn, separately in each stress-free phase. The search for the tetragonal phase leans against forms in which Hf and Zr lose their eighth bond, and of two searches for a sevenfold phase, one that keeps it whole is preferred to one that half collapses. Two cells' levels are lined up by the mean electrostatic potential at their O atoms. There is no vibrational, surface or interface energy.", "known_errors": ["The checks against measurements give mean differences, for r²SCAN+rVV10 unless another method is named. Our marks were set beforehand. A value's is in brackets, and changes between compositions or stresses have to be within 50% of their size, with 80% going the right way.", "The polar phase's lattice constants, against measured ones of HfO2 with Ce, Y or Zr and of ZrO2: 0.6% off on 16 values (mark 1%). This met our marks.", "The HSE06 gap, against a film of Hf0.5Zr0.5O2: 6% too high on 1 value (mark 10%). This met our marks.", "The tetragonal phase's energy over the monoclinic's at 0 K, against the heats of that change in hot HfO2 and ZrO2: 28% too high on 2 values (mark 30%); the change is 98% off. This missed our marks.", "Whether the dopants with which one lab found a high remanent polarisation (Y, La, Sr, Ba, Nd, Sm and Er) favour polar over monoclinic HfO2, at 6.25%, more than those with a low one (Al, Ga, In, Mg, Co and Ni): 42 of 42 pairs go the right way. This met our marks. The order within either group wasn't tested.", "Which way HfO2's phases move with more Y, Sr, Ba, Mg or Ce, against experiment: 5 of 6 go the right way. This met our marks. The wrong one is Mg's.", "Other dopants weren't checked, nor the effects of vacancies or strain.", "VASP's r²SCAN+rVV10 differs by 6% on 23 energies (of 36 meV per formula unit on average).", "In undoped crystals, on 33 energies (of 47 meV per formula unit on average), the differences from the RPA are 6% for r²SCAN+rVV10, 33% for r²SCAN, 13% for PBEsol, 35% for LDA and 50% for HSE06.", "A doped cell's stress-free phases are searched twice, the second time harder. So a lower form may remain.", "Another quasi-random arrangement of the dopants changed 84 energies between phases by 24% on average, and 28 meV per formula unit at most."], "doubts": ["Some of these results are doubtful; see the notes after them."], "energy_over_the_polar_phase_meV_per_formula_unit": {"monoclinic (P2₁/c)": {"r²SCAN+rVV10": -50.8, "r²SCAN": -65.4, "PBEsol": -64.8, "LDA": -55.6, "HSE06": -72.0, "methods_agree_on_the_sign": "yes"}, "antipolar orthorhombic (Pbca)": {"r²SCAN+rVV10": -21.3, "r²SCAN": -17.8, "PBEsol": -18.5, "LDA": -20.3, "HSE06": -15.6, "methods_agree_on_the_sign": "yes"}, "tetragonal (P4₂/nmc)": {"r²SCAN+rVV10": 71.6, "r²SCAN": 60.1, "PBEsol": 62.3, "LDA": 70.2, "HSE06": 55.6, "methods_agree_on_the_sign": "yes"}, "non-polar orthorhombic (Pbcn)": {"r²SCAN+rVV10": 40.6, "r²SCAN": -4.5, "PBEsol": 39.7, "LDA": 97.6, "HSE06": -28.4, "methods_agree_on_the_sign": "no"}}, "lowest_of_these": {"r²SCAN+rVV10": "monoclinic", "r²SCAN": "monoclinic", "PBEsol": "monoclinic", "LDA": "monoclinic", "HSE06": "monoclinic"}, "changes": {"from": "HfO2, stress-free", "the monoclinic (P2₁/c) phase's energy over the polar phase's, in meV per formula unit": {"r²SCAN+rVV10": -6.6, "r²SCAN": -3.7, "PBEsol": -4.0, "LDA": -6.0, "HSE06": -2.7, "methods_agree_on_the_sign": "yes"}, "the antipolar orthorhombic (Pbca) phase's energy over the polar phase's, in meV per formula unit": {"r²SCAN+rVV10": -1.5, "r²SCAN": -1.8, "PBEsol": -1.8, "LDA": -1.7, "HSE06": -2.2, "methods_agree_on_the_sign": "too close to tell"}, "the tetragonal (P4₂/nmc) phase's energy over the polar phase's, in meV per formula unit": {"r²SCAN+rVV10": -9.7, "r²SCAN": -22.6, "PBEsol": -13.0, "LDA": 1.9, "HSE06": -21.6, "methods_agree_on_the_sign": "too close to tell"}, "the non-polar orthorhombic (Pbcn) phase's energy over the polar phase's, in meV per formula unit": {"r²SCAN+rVV10": -25.3, "r²SCAN": -24.9, "PBEsol": -22.9, "LDA": -25.4, "HSE06": -24.3, "methods_agree_on_the_sign": "yes"}, "the polar phase's gap, in eV": {"r²SCAN+rVV10": -1.28, "r²SCAN": -1.28, "PBEsol": -1.2, "LDA": -1.27, "HSE06": -1.55, "methods_agree_on_the_sign": "yes"}, "the polar phase's last filled and first empty levels, in eV": {"HSE06": [1.39, -0.16]}}, "phases": {"polar orthorhombic (Pca2₁)": {"search": "PET-MAD relaxed 91 starts, of which 91 kept this phase, and r²SCAN+rVV10 refined 2.", "r²SCAN+rVV10": {"a_b_c_A": [5.253, 5.043, 5.055], "volume_per_cation_site_A3": 33.48, "by_element": {"Hf": {"coordination": 6.7, "bond_A": 2.137, "bader_charge_e": 2.72}, "O": {"coordination": 3.4, "bond_A": 2.135, "bader_charge_e": -1.36}, "Se": {"coordination": 3.4, "bond_A": 2.505, "bader_charge_e": -1.03}}, "mean_anion_shifts_from_fluorite_A": {"tetragonal_along_a": 0.358, "polar_along_c": 0.302, "antipolar_along_c": 0.303}, "rms_shift_from_the_pure_phase_A": 0.11}, "r²SCAN": {"a_b_c_A": [5.269, 5.056, 5.073]}, "PBEsol": {"a_b_c_A": [5.25, 5.043, 5.053]}, "LDA": {"a_b_c_A": [5.203, 5.002, 5.007]}, "gap_eV": {"r²SCAN+rVV10": 3.7, "r²SCAN": 3.7, "PBEsol": 3.18, "LDA": 3.1, "HSE06": 4.59}, "lowest_sites_found": [{"what": "Se", "bonded_sites": ["Hf", "Hf", "Hf"]}]}, "monoclinic (P2₁/c)": {"search": "PET-MAD relaxed 91 starts, of which 91 kept this phase, and r²SCAN+rVV10 refined 4.", "r²SCAN+rVV10": {"a_b_c_A": [5.233, 5.103, 5.223], "angles_deg": [90.0, 90.0, 99.1], "volume_per_cation_site_A3": 34.44, "by_element": {"Hf": {"coordination": 6.7, "bond_A": 2.132, "bader_charge_e": 2.71}, "O": {"coordination": 3.4, "bond_A": 2.131, "bader_charge_e": -1.36}, "Se": {"coordination": 3.6, "bond_A": 2.549, "bader_charge_e": -1.05}}}, "r²SCAN": {"a_b_c_A": [5.267, 5.126, 5.225], "angles_deg": [90.0, 90.0, 99.3]}, "PBEsol": {"a_b_c_A": [5.245, 5.107, 5.218], "angles_deg": [90.0, 90.0, 99.4]}, "LDA": {"a_b_c_A": [5.19, 5.06, 5.18], "angles_deg": [90.0, 90.0, 99.3]}, "gap_eV": {"r²SCAN+rVV10": 3.48, "r²SCAN": 3.48, "PBEsol": 2.91, "LDA": 2.82, "HSE06": 4.36}, "last_filled_and_first_empty_levels'_shifts_from_the_polar_phase_eV": {"HSE06": [0.01, -0.23]}, "lowest_sites_found": [{"what": "Se", "bonded_sites": ["Hf", "Hf", "Hf"]}]}, "antipolar orthorhombic (Pbca)": {"search": "PET-MAD relaxed 91 starts, of which 91 kept this phase, and r²SCAN+rVV10 refined 2.", "r²SCAN+rVV10": {"a_b_c_A": [5.243, 5.016, 5.061], "volume_per_cation_site_A3": 33.28, "by_element": {"Hf": {"coordination": 6.8, "bond_A": 2.139, "bader_charge_e": 2.72}, "O": {"coordination": 3.4, "bond_A": 2.136, "bader_charge_e": -1.36}, "Se": {"coordination": 3.5, "bond_A": 2.509, "bader_charge_e": -1.03}}}, "r²SCAN": {"a_b_c_A": [5.253, 5.032, 5.077]}, "PBEsol": {"a_b_c_A": [5.241, 5.015, 5.059]}, "LDA": {"a_b_c_A": [5.199, 4.973, 5.014]}, "gap_eV": {"r²SCAN+rVV10": 3.55, "r²SCAN": 3.56, "PBEsol": 3.03, "LDA": 2.94, "HSE06": 4.44}, "last_filled_and_first_empty_levels'_shifts_from_the_polar_phase_eV": {"HSE06": [-0.04, -0.19]}, "lowest_sites_found": [{"what": "Se", "bonded_sites": ["Hf", "Hf", "Hf"]}]}, "tetragonal (P4₂/nmc)": {"search": "PET-MAD relaxed 195 starts, of which 107 kept this phase, and r²SCAN+rVV10 refined 9.", "r²SCAN+rVV10": {"a_b_c_A": [5.257, 5.085, 5.108], "volume_per_cation_site_A3": 34.13, "by_element": {"Hf": {"coordination": 6.3, "bond_A": 2.124, "bader_charge_e": 2.72}, "O": {"coordination": 3.2, "bond_A": 2.125, "bader_charge_e": -1.36}, "Se": {"coordination": 3.9, "bond_A": 2.567, "bader_charge_e": -1.07}}, "rms_shift_from_the_pure_phase_A": 0.31, "share_of_Hf_and_Zr_with_eight_bonds_of_those_that_vacancies_allow": 0.47}, "r²SCAN": {"a_b_c_A": [5.3, 5.109, 5.13]}, "PBEsol": {"a_b_c_A": [5.26, 5.093, 5.122]}, "LDA": {"a_b_c_A": [5.181, 5.04, 5.069]}, "gap_eV": {"r²SCAN+rVV10": 3.94, "r²SCAN": 3.98, "PBEsol": 3.36, "LDA": 3.25, "HSE06": 4.9}, "last_filled_and_first_empty_levels'_shifts_from_the_polar_phase_eV": {"HSE06": [-0.09, 0.21]}, "lowest_sites_found": [{"what": "Se", "bonded_sites": ["Hf", "Hf", "Hf", "Hf"]}]}, "non-polar orthorhombic (Pbcn)": {"search": "PET-MAD relaxed 91 starts, of which 91 kept this phase, and r²SCAN+rVV10 refined 2.", "r²SCAN+rVV10": {"a_b_c_A": [5.727, 4.927, 5.218], "volume_per_cation_site_A3": 36.81, "by_element": {"Hf": {"coordination": 5.8, "bond_A": 2.085, "bader_charge_e": 2.73}, "O": {"coordination": 2.9, "bond_A": 2.084, "bader_charge_e": -1.37}, "Se": {"coordination": 3.8, "bond_A": 2.553, "bader_charge_e": -1.1}}}, "r²SCAN": {"a_b_c_A": [5.753, 4.931, 5.236]}, "PBEsol": {"a_b_c_A": [5.727, 4.93, 5.213]}, "LDA": {"a_b_c_A": [5.65, 4.91, 5.159]}, "gap_eV": {"r²SCAN+rVV10": 4.04, "r²SCAN": 4.01, "PBEsol": 3.48, "LDA": 3.47, "HSE06": 4.92}, "last_filled_and_first_empty_levels'_shifts_from_the_polar_phase_eV": {"HSE06": [-0.34, -0.01]}, "lowest_sites_found": [{"what": "Se", "bonded_sites": ["Hf", "Hf", "Hf"]}]}}, "r²SCAN+rVV10_structure_of_the_polar_phase": {"cell_A": [[10.506, 0.0, 0.0], [0.0, 10.086, 0.0], [0.0, 0.0, 10.111]], "fractional_positions": {"Hf": "0.0142 0.0075 0.0015; 0.0144 0.0086 0.5046; 0.9762 0.2462 0.2489; 0.9842 0.2408 0.7521; 0.0142 0.5061 0.9993; 0.0173 0.5104 0.4969; 0.9851 0.7449 0.2477; 0.9832 0.7409 0.7481; 0.2214 0.0472 0.2599; 0.2323 0.0060 0.7504; 0.2659 0.2433 0.9980; 0.2663 0.2468 0.5081; 0.2356 0.5123 0.2476; 0.2316 0.5091 0.7424; 0.2631 0.7306 0.9812; 0.2696 0.7454 0.4921; 0.5124 0.0042 0.0030; 0.5162 0.0066 0.5035; 0.4842 0.2429 0.2526; 0.4845 0.2381 0.7524; 0.5179 0.5052 0.9982; 0.5173 0.5054 0.5025; 0.5049 0.7273 0.2539; 0.4838 0.7391 0.7460; 0.7328 0.0080 0.2509; 0.7327 0.0067 0.7523; 0.7634 0.2366 0.9989; 0.7658 0.2397 0.5022; 0.7392 0.5054 0.2523; 0.7339 0.5072 0.7508; 0.7671 0.7403 0.9998; 0.7694 0.7411 0.5016", "O": "0.1239 0.1585 0.1232; 0.1092 0.1581 0.3828; 0.1329 0.1460 0.6295; 0.1168 0.1423 0.8773; 0.0638 0.4137 0.1848; 0.1871 0.4147 0.4340; 0.0660 0.4092 0.6778; 0.1831 0.4102 0.9287; 0.1294 0.6393 0.1137; 0.1175 0.6446 0.3712; 0.1325 0.6481 0.6192; 0.1153 0.6397 0.8670; 0.0537 0.9265 0.1890; 0.1850 0.9254 0.4505; 0.0610 0.9132 0.6871; 0.1802 0.9054 0.9302; 0.3787 0.1074 0.1281; 0.3646 0.1104 0.3806; 0.3837 0.1038 0.6285; 0.3650 0.1028 0.8774; 0.3134 0.3381 0.1853; 0.4364 0.3360 0.4373; 0.3171 0.3380 0.6859; 0.4348 0.3358 0.9341; 0.3870 0.5998 0.1189; 0.3778 0.5948 0.3733; 0.3808 0.6041 0.6208; 0.3693 0.5972 0.8672; 0.4463 0.8301 0.4468; 0.3139 0.8355 0.6841; 0.4314 0.8358 0.9291; 0.6292 0.1427 0.1264; 0.6150 0.1415 0.3762; 0.6334 0.1433 0.6272; 0.6148 0.1409 0.8772; 0.5666 0.4102 0.1835; 0.6839 0.4066 0.4309; 0.5655 0.4088 0.6843; 0.6846 0.4076 0.9301; 0.6389 0.6380 0.1257; 0.6270 0.6393 0.3807; 0.6338 0.6433 0.6267; 0.6167 0.6445 0.8762; 0.5668 0.9047 0.1815; 0.6861 0.9094 0.4325; 0.5662 0.9108 0.6849; 0.6824 0.9095 0.9338; 0.8770 0.1052 0.1244; 0.8647 0.1063 0.3758; 0.8824 0.1060 0.6275; 0.8659 0.1027 0.8757; 0.8134 0.3384 0.1776; 0.9293 0.3438 0.4286; 0.8164 0.3388 0.6822; 0.9330 0.3353 0.9327; 0.8840 0.6049 0.1250; 0.8704 0.6073 0.3738; 0.8836 0.6042 0.6245; 0.8667 0.6039 0.8748; 0.8139 0.8366 0.1832; 0.9364 0.8386 0.4331; 0.8152 0.8382 0.6828; 0.9336 0.8369 0.9335", "Se": "0.2930 0.8250 0.2133"}}, "notes_on_the_results": {"doubts": ["The cell that is listed as tetragonal is so only on average. It has distorted with the cell's own period, and only 47% of the Hf and Zr that could have eight bonds keep them. An undistorted tetragonal phase would lie higher."]}, "run_times": ["one phase's search with PET-MAD, and its r²SCAN+rVV10 relaxations in our DFT code, 10 runs (96 atoms): 168 to 2,800 s each on 8 vCPUs (AMD EPYC, AMD EPYC 9755, Intel Xeon).", "tighter r²SCAN+rVV10 relaxations of the phases in our DFT code, 5 runs (96 atoms): 81 to 132 s each on 8 vCPUs (AMD EPYC 9755).", "r²SCAN+rVV10 single points in our DFT code, with a search for lower electronic states and Bader charges (96 atoms): 2,748 s on 8 vCPUs (AMD EPYC 9755).", "the phases, bands and saddle relaxed again in r²SCAN, in our DFT code, with steps from PET-MAD (96 atoms): 2,488 s on 8 vCPUs (AMD EPYC 9755).", "tighter r²SCAN relaxations of the phases in our DFT code (96 atoms): 507 s on 8 vCPUs (AMD EPYC 9755).", "r²SCAN single points in our DFT code, with a search for lower electronic states (96 atoms): 1,239 s on 8 vCPUs (AMD EPYC 9755).", "the phases, bands and saddle relaxed again in PBEsol, in our DFT code, with steps from PET-MAD (96 atoms): 2,204 s on 8 vCPUs (AMD EPYC 9755).", "tighter PBEsol relaxations of the phases in our DFT code (96 atoms): 361 s on 8 vCPUs (AMD EPYC 9755).", "PBEsol single points in our DFT code, with a search for lower electronic states (96 atoms): 321 s on 8 vCPUs (AMD EPYC 9755).", "the phases, bands and saddle relaxed again in LDA, in our DFT code, with steps from PET-MAD (96 atoms): 2,115 s on 8 vCPUs (AMD EPYC 9755).", "tighter LDA relaxations of the phases in our DFT code (96 atoms): 246 s on 8 vCPUs (AMD EPYC 9755).", "LDA single points in our DFT code, with a search for lower electronic states (96 atoms): 290 s on 8 vCPUs (AMD EPYC 9755).", "HSE06 single points in our DFT code, with a search for lower electronic states, 2 runs (96 atoms): 81 to 108 s each on one H100."]}